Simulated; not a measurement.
{"formula": "CoNi2Pt3", "space_group": "Cmmm", "property": "magnetic ground state among collinear orders", "method": {"name": "r²SCAN", "program": "dft", "known_error": "On metals of V to Ni other than oxides and halides in our tests, it told rightly whether a magnet has a net moment or is an antiferromagnet in 82 of 96, made strong magnets' net moments 14% too large on average, and gave moments to 13 of 22 that have no magnetic order. Its competing phases and elements may have used any of our builds. Put on one zero, their energies agreed within 0.13 meV per atom in nine of ten, but about one magnetic run in fifty ended in another state."}, "notes": ["The moments are spins alone, and a site's is that within a sphere whose radius is about 0.4 of its atom's shortest bond.", "A label such as Ni1 counts that element's sites, in the structure's order.", "The values with spin–orbit coupling rest on a further run, with no atom moved and the spins started along c. All the others leave it out.", "Moments that are too large can reverse the polarisation's sign, as they do in iron.", "r²SCAN puts the magnetic metals Cr, Fe and Co too low in energy beside many of their compounds, so one that has been made can seem unstable, most of all where that element is among its competing phases.", "In our tests r²SCAN made most magnetic metals' net moments too large, a few by over half. A weak moment can be several times too large, and even a large one may not be real."], "caution": "Some of these results are doubtful; see the notes after them.", "values": {"magnetic_order": "ferromagnetic", "kind_of_order_is_decided_in_this_method": true, "net_moment_μB_per_formula_unit": 5.08, "magnetisation_T": 0.75, "site_moments_μB": {"Co": 2.22, "Ni1": 0.99, "Ni2": 0.98, "Ni3": 0.99, "Pt1": 0.39, "Pt2": 0.4}, "spin_polarisation_at_fermi_level_percent": -65, "with_spin_orbit": {"sizes_of_spin_moments_μB": {"Co": 2.19, "Ni": 0.94, "Pt": 0.37}, "net_spin_moment_μB_per_formula_unit": 4.9}, "without_it_on_the_same_k_points": {"sizes_of_spin_moments_μB": {"Co": 2.2, "Ni": 0.95, "Pt": 0.37}, "net_spin_moment_μB_per_formula_unit": 4.92}, "list_of_orders": [{"order": "parallel spins", "energy_meV_per_magnetic_atom": 0}, {"order": "spins opposed in none of the Co–Co pairs at 2.64 Å, none of the Ni2–Ni3 pairs at 2.71 Å and half of the Co–Ni3 pairs at 3.63 Å", "energy_meV_per_magnetic_atom": 29}, {"order": "spins opposed in all of the Co–Co pairs at 2.64 Å, all of the Ni2–Ni3 pairs at 2.71 Å and all of the Co–Ni3 pairs at 3.63 Å", "energy_meV_per_magnetic_atom": 44}]}, "structure": {"cell": {"a": 3.808, "b": 11.447, "c": 7.262}, "sites": [["Co", "4i", 0, 0.3296, 0], ["Ni", "2a", 0, 0, 0], ["Ni", "2d", 0, 0, 0.5], ["Ni", "4j", 0, 0.3316, 0.5], ["Pt", "4l", 0, 0.5, 0.2496], ["Pt", "8n", 0, 0.1662, 0.2501]], "relaxed_in": "r²SCAN", "starting_structure": "a calculated one from the Alexandria database"}, "ground_state": {"method": "r²SCAN", "program": "dft", "energy_above_hull_meV_per_atom": 5}, "notes_on_the_results": {"notes": ["By their coarse meshes of k-points, the list's energies can be several meV off.", "The polarisation is averaged over about 0.1 eV, and is negative since it favours the minority spin.", "This is the lowest state found from 37 collinear starts. The list's distances and energies, per Co or Ni atom, are from rougher runs with fewer k-points, on the structure relaxed from parallel spins. With the two compared states relaxed and with the full k-points, the best other state lies 26 meV per Co or Ni atom higher. The list leaves out further states, from +44 up."]}}